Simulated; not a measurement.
{"formula": "Ca4PrO(BO3)3", "space_group": "Cm", "property": "surface energy and band edges", "of": {"face": "(1 1 1)", "terminations": ["half a plane of O, with Ca at 0.70 Å beneath it as cut", "half a plane of O, with O at 0.54 Å beneath it as cut"]}, "method": {"name": "r²SCAN on a slab", "program": "our DFT code"}, "notes": ["The cut leaves half of one plane on each side, and a face that ends in a whole plane can have very different values.", "The cut breaks 15.5 Ca–O (2.33 to 2.95 Å) and 2.6 Pr–O (2.32 to 2.52 Å) bonds per nm², for the two new faces together.", "The slab's two sides differ, so its energy and stress are their means, and any pair of numbers is in the order of the terminations.", "The slab is bare and stoichiometric. A learned potential (PET-OMat) chose its cut.", "The remaining notes are on the crystal's structure and ground state.", "Pr is calculated as trivalent, with its 4f electrons held in the core, so their moment and levels are left out. Its PAW file is pslibrary's, regenerated with an added f projector that was set by agreement with VASP.", "Pr's filled 4f level can really lie above the anions' bands, and narrow the gap greatly.", "The gap in r²SCAN is usually too narrow, unless a real 4f level lies inside it."], "caution": "Some of these results are doubtful; see the notes after them.", "values": {"mean_surface_energy_J_per_m2": null, "ionisation_energy_eV": null, "electron_affinity_eV": null}, "structure": {"cell": {"a": 8.139, "b": 16.001, "c": 3.617, "beta": 101.4}, "sites": [["Ca", "4b", 0, 0.1139, 0], ["Ca", "4b", 0.1275, 0.3184, 0.336], ["Pr", "2a", 0.3548, 0, 0.6662], ["B", "2a", 0.7399, 0, 0.3753], ["B", "4b", 0.3122, 0.1953, 0.7572], ["O", "2a", 0.1744, 0, 0.0841], ["O", "2a", 0.5671, 0, 0.277], ["O", "4b", 0.1587, 0.8308, 0.5583], ["O", "4b", 0.325, 0.4251, 0.4242], ["O", "4b", 0.3237, 0.27, 0.9473], ["O", "4b", 0.4537, 0.1467, 0.7606]], "relaxed_in": "r²SCAN", "starting_structure": "a measured one from the Crystallography Open Database", "slab": {"atoms": 108, "thickness_A": 17.8, "surface_cell": {"a": 8.98, "b": 9.54, "gamma": 65.1}}}, "ground_state": {"method": "r²SCAN", "program": "our DFT code", "energy_above_hull_meV_per_atom": 0, "magnetic_order_without_4f_moments": "none"}, "notes_on_the_results": {"notes": ["As cut, the slab has an electric field inside, from a polar cut or from charge that passes between its sides, and it wasn't relaxed. Another termination of this face needn't have one. Such a field tilts a slab's levels, and makes its energy depend on its thickness. So its figures are unreliable, and none is given as a value."], "on_the_method": {"known_error": "None applies, since it gives no value."}}, "run_times": {"this_property": ["The learned potential PET-OMat, first guess at the structure, which DFT may not use (18 atoms): 10 s on 4 vCPUs (AMD EPYC).", "The learned potential PET-OMat, screening and relaxations of candidate slabs, 6 runs (at most 128 atoms): from 1.9 min (1 face) to 12 min (13 faces) on 16 vCPUs (AMD EPYC), summing to 32 min.", "Our DFT code, r²SCAN single point, 20 runs: from 31 s (18 atoms, 931 k-points) to 8.0 min (108 atoms, 42 k-points, cell with vacuum) on 16 vCPUs (AMD EPYC), summing to 47 min.", "Our DFT code, r²SCAN single point, 6 runs (18 atoms): from 20 s (63 k-points) to 56 s (72 k-points) on 4 vCPUs (Intel Xeon), summing to 4.1 min.", "Our DFT code, r²SCAN single point with band energies, 2 runs (18 atoms, bands at 1 k-point): 13 s (24 k-points) and 18 s (45 k-points) on 4 vCPUs (Intel Xeon).", "Our DFT code, HSE06 single point with band energies (18 atoms, 24 k-points, bands at 1 k-point): 54 s on 16 vCPUs (AMD EPYC).", "Together these used 22 vCPU-hours.", "These runs were for 8 cuts of its faces together."]}}